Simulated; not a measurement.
{"formula": "RbYMgTe3", "space_group": "P2_1/m", "property": "electric field gradients and quadrupole couplings", "method": {"name": "r²SCAN+rVV10", "program": "dft", "known_error": "In our tests on 74 crystals, 83 quadrupole couplings of various elements lay typically 10% from the measured ones, and within 25% four times in five, though small ones can be far off."}, "notes": ["The gradients are for atoms at rest. Vzz is the tensor's principal value of largest size. A coupling is the size of eQVzz/h, for the isotope's tabulated quadrupole moment Q (Stone, IAEA, INDC(NDS)-0833, 2021). A site's number counts its element's sites in the structure's order.", "Spin–orbit coupling is left out, which can move the gradients at and beside Te. In our tests it moved some heavy elements' by next to nothing, and Bi's in Bi₂Se₃ by over half.", "The remaining notes are on the crystal's structure and ground state.", "The gap in r²SCAN+rVV10 is typically 20 to 30% too narrow, by our tests.", "With spin–orbit coupling a gap in r²SCAN+rVV10 is usually too narrow, so it needn't be nearer the real one than the gap without."], "caution": "Some of these results are doubtful; see the notes after them.", "structure": {"cell": {"a": 9.711, "b": 4.499, "c": 10.615, "beta": 108}, "sites": [["Rb", "2e", 0.2122, 0.25, 0.2423], ["Y", "2e", 0.6704, 0.25, 0.133], ["Mg", "2e", 0.0841, 0.25, 0.6105], ["Te", "2e", 0.1104, 0.25, 0.8734], ["Te", "2e", 0.5326, 0.25, 0.8353], ["Te", "2e", 0.7847, 0.25, 0.4596]], "relaxed_in": "r²SCAN+rVV10", "starting_structure": "a calculated one from the Alexandria database"}, "values": {"sites": {"Rb": {"Vzz_1e21_V_per_m2": -1.02, "asymmetry": 0.68, "isotope": "87Rb", "quadrupole_coupling_size_MHz": 3.28, "highest_NQR_line_MHz": 1.76}, "Y": {"Vzz_1e21_V_per_m2": 2.43, "asymmetry": 0.25}, "Mg": {"Vzz_1e21_V_per_m2": -0.66, "asymmetry": 0.68, "Vzz_axis": "towards a neighbouring Te", "isotope": "25Mg", "quadrupole_coupling_size_MHz": 3.19, "highest_NQR_line_MHz": 0.889}, "Te1": {"Vzz_1e21_V_per_m2": 8.36, "asymmetry": 0.6}, "Te2": {"Vzz_1e21_V_per_m2": 0.88, "asymmetry": 0.74}, "Te3": {"Vzz_1e21_V_per_m2": -3.71, "asymmetry": 0.8}}}, "ground_state": {"method": "r²SCAN+rVV10", "program": "dft", "energy_above_hull_meV_per_atom": 24, "magnetic_order": "none"}, "notes_on_the_results": {"notes": ["Where the asymmetry is near 1, Vzz's sign and axis say little."]}, "run_times": {"this_property": ["r²SCAN+rVV10 single point with electric field gradients (12 atoms, 80 k-points): 12 s on 16 vCPUs (Intel Xeon)."]}}